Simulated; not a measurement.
{"step": "SiH3N(CH3)2* → SiH2N(CH3)2* + H*", "face": "CoSi₂(111)", "about": "Part of a network of reactions for the thermal atomic layer deposition of CoSi2 on itself. The slab was cut from the crystal at rev-vdW-DF2's lattice (a = 5.349 Å), and is 10.7 Å thick, with its lowest 50% of atoms held and Si outermost. In rev-vdW-DF2 it had the lowest surface energy of 18 endings of 9 low-index faces that aren't polar, each in its smallest cell, at chemical potentials midway between those of the film's equilibria with its two neighbouring solids. In rev-vdW-DF2's tests of this slab with Cl, CO and an adatom, a finer k-mesh than the energies' moved an energy of adsorption by up to 0.02 eV (1.6%), a wider cell (where the site was the same) by 0.01 eV (1.2%), and more held layers by 0.09 eV (7.5%), where the percentages are of those energies' mean size.", "method": "Plane-wave PAW DFT in our DFT code. rev-vdW-DF2 made the structures and vibrations, from starts that learned potentials proposed, and r²SCAN+rVV10, optB88-vdW and RPBE are single points on those structures. optB88-vdW is close kin to rev-vdW-DF2, so their agreement shows little, and RPBE has no dispersion, so it binds large fragments too weakly. A star marks what is adsorbed. Each fragment is alone in its cell on a clean face, where a film that grows is crowded and rough. Energies are electronic, with no zero-point energy unless they say so. The slab is Co36Si72, with its lowest 54 atoms held, in a cell of 1.12 nm² by 27.5 Å, with a dipole correction. Its k-mesh is 2×2 shifted for structures and 3×3 shifted for energies, which are extrapolated from a Gaussian smearing of 0.2 eV. Each energy had a search for lower electronic states. rev-vdW-DF2's also tested for a magnet, and the other methods have spin only where it found one. Wavenumbers are with the slab held still, so by the reduced mass the stretch of a bond to one of its atoms is too low, by up to about half where that atom is much the lighter. Reactants and products are each at their lowest found, and apart, from runs that aren't among those timed here. For a metal complex that any cycle doses, a whole silane, H2, O2, O3 and N2O, that is only among the forms in which it lands from the gas. Free molecules and solids were relaxed in rev-vdW-DF2 too, in cells and meshes of their own, and each method has one cutoff for them and the slab. Atoms count as bonded within 1.22 times the sum of their covalent radii plus 0.1 Å, and hollows of different stacking aren't told apart.", "search": "The learned potential PET-MAD began 18 scans and 40 guesses with the bonds half made, and refined the lowest, which it also tried at 24 other places. Another learned potential climbed from 32 copies of the lowest tops. DFT tried 2 of the lowest paths, and a lower one may exist. Moves between sites and conformers are taken to be faster than the step. One calculator jumped between all these structures, which is the likely cause of any warning on its trajectory's energy.", "known_errors": ["Against 15 barriers of small molecules on Ru, Rh, Ir and NiAl, derived from measurements (three are those of functionals that match molecular beams, one of them RPBE), the mean absolute error was 0.41 eV (46% of the mean size) in rev-vdW-DF2, 0.50 (55%) in r²SCAN+rVV10, 0.35 (39%) in optB88-vdW and 0.16 (18%) in RPBE. On average rev-vdW-DF2 put the 7 from the gas 0.56 eV (77%) too low, the 5 splittings on the surface 0.29 eV (31%) too low and the 3 recombinations 0.28 eV (22%) too high. In rev-vdW-DF2, 29 differences between them of over 0.2 eV (0.87 on average) were 58% off, and 86% had the right sign. So rev-vdW-DF2 missed our pass mark (0.2 eV and 25%, with differences under 50% off and 85% right in sign). RPBE met it. Trends between faces are barely tested. No measured case had a halogen, a precursor or a large ligand, or was on Mo or a silicide.", "A random 162 steps were searched again on PET-MAD alone, about three times as hard and from another seed. In rev-vdW-DF2 its top was over 0.1 eV lower (about 14% of a typical barrier) in 24, and that much higher in 11. Only 10 of the lower ones were converged saddles that lead to the products, and those were at most 0.5 eV lower.", "As a test of the program alone, VASP made r²SCAN+rVV10 single points on the same structures for 1099 steps of smaller fragments without spin. Its barriers differed from our DFT code's by a mean 0.004 eV (0.6% of their mean size), and by at most 0.03."], "outcome": "The top is a saddle that was converged on DFT's forces, with a negative curvature along its mode. DFT relaxations from its two sides gave the structures before and after it. Those could stop at 0.05 eV/Å, so either may be a shelf and no true minimum. The saddle's mode hardly changes the reacting Si–H distance, so it's mainly another motion, such as a turn, a slide or an approach to the slab.", "top_above_the_reactants_eV": {"rev-vdW-DF2": 0.42, "r²SCAN+rVV10": 0.33, "optB88-vdW": 0.49, "RPBE": 0.5, "range": "0.17 eV, 39% of their mean size (0.16 eV without RPBE)"}, "top_above_the_free_molecule_eV": {"rev-vdW-DF2": -0.58, "r²SCAN+rVV10": -0.82, "optB88-vdW": -0.54, "RPBE": 0.57, "range": "1.39 eV, 222% of their mean size (0.28 eV without RPBE)", "signs": "differ, but only by RPBE's"}, "reaction_energy_eV": {"rev-vdW-DF2": -1.11, "r²SCAN+rVV10": -1.39, "optB88-vdW": -0.96, "RPBE": -1.11, "range": "0.43 eV, 38% of their mean size (0.43 eV without RPBE)", "signs": "agree"}, "rates": {"about": "By transition-state theory, at kT/h over the highest in free energy of the top and the two sides, with no tunnelling, diffusion or count of equivalent paths. Where two fragments meet, a constant is per site, and is to be multiplied by both coverages. The adsorbate's atoms vibrate harmonically on a rigid slab, with imaginary modes and those under 50 cm⁻¹ raised to that, which understates the entropy of what is loosely bound.", "°C": [200, 300, 400], "forward": {"rev-vdW-DF2_zero_point_change_to_the_top_eV": -0.05, "rev-vdW-DF2_prefactor_over_the_top_at_300_°C_per_s": "3.1e+12", "log10_rate_constant_per_s": {"rev-vdW-DF2": [8.5, 9.2, 9.7], "r²SCAN+rVV10": [9.5, 10.0, 10.4], "optB88-vdW": [7.7, 8.6, 9.2], "RPBE": [7.7, 8.5, 9.2], "range": [1.8, 1.5, 1.2], "range_without_RPBE": [1.8, 1.4, 1.2]}}, "backward": {"rev-vdW-DF2_zero_point_change_to_the_top_eV": -0.01, "rev-vdW-DF2_prefactor_over_the_top_at_300_°C_per_s": "1.2e+13", "log10_rate_constant_per_s": {"rev-vdW-DF2": [-3.2, -0.4, 1.7], "r²SCAN+rVV10": [-5.2, -1.9, 0.3], "optB88-vdW": [-2.3, 0.4, 2.4], "RPBE": [-3.9, -0.9, 1.2], "range": [2.9, 2.3, 2.1], "range_without_RPBE": [2.9, 2.3, 2.1]}}, "from_the_gas": {"about": "Of an ideal gas that is trapped at every collision, and then either leaves or takes this step, on 15 sites a nm².", "collisions_per_site_and_s_at_10_Pa": [9300.0, 8500.0, 7800.0], "log10_chance_per_collision": {"rev-vdW-DF2": [-0.3, -0.9, -1.4], "r²SCAN+rVV10": [0.0, 0.0, -0.2], "optB88-vdW": [-0.5, -1.2, -1.7], "RPBE": [-12.1, -10.9, -10.0], "range": [12.1, 10.9, 9.8], "range_without_RPBE": [0.5, 1.2, 1.5]}}}, "in_rev-vdW-DF2": {"apart": {"SiH3N(CH3)2*": "N to 1 Si", "SiH2N(CH3)2*": "N to 1 Si; Si to 1 Co and 2 Si", "H*": "H to 1 Co and 1 Si"}, "along_the_path": {"before": {"eV_against_the_top_on_the_structures_mesh": -0.43, "parting_Si10–H11_Å": 1.48, "bonded": "N to 1 Si"}, "top": {"eV_against_the_top_on_the_structures_mesh": 0.0, "parting_Si10–H11_Å": 1.52, "bonded": "N to 1 Si"}, "after": {"eV_against_the_top_on_the_structures_mesh": -1.0, "parting_Si10–H11_Å": 2.09, "bonded": "N to 1 Si; Si to 1 Co and 2 Si; H to 1 Co and 1 Si"}}, "at_the_top": {"bonds_to_the_slab_Å": {"N5–Si(s)": [2.08]}, "own_bonds_Å": {"C1–N5": 1.49, "N5–C6": 1.49, "N5–Si10": 1.81, "Si10–H11": 1.52, "Si10–H12": 1.48, "Si10–H13": 1.5}, "bader_charge_e": -0.04, "bader_charges_e": {"C1": 0.26, "N5": -1.5, "C6": 0.27, "Si10": 2.65}, "work_function_eV": {"clean": 5.15, "with_it": 3.89}, "largest_move_of_a_slab_atom_Å": 0.17, "wavenumbers_cm-1": "232i 72 91 97 158 201 223 240 287 299 333 399 588 624 642 768 809 884 901 1004 1076 1103 1147 1214 1383 1408 1421 1428 1441 1448 1843 2112 2207 2923 2926 2989 2997 3019 3035", "structure_Å": "C1 0.00 0.00 2.62; H2 0.50 0.85 2.13; H3 0.12 0.07 3.71; H4 -1.07 0.03 2.36; N5 0.59 -1.28 2.13; C6 -0.12 -2.43 2.77; H7 0.33 -3.37 2.45; H8 -0.08 -2.33 3.86; H9 -1.18 -2.41 2.44; Si10 2.37 -1.27 2.45; H11 2.87 -0.15 1.53; H12 2.90 -2.62 2.17; H13 2.55 -0.88 3.89; Si(s) 0.56 -1.43 0.06"}}, "notes": ["SiH3N(CH3)2* is taken as it lands from the gas, with no full bond from its Si to the slab. A form with one may be much lower, and may be the one in which it lands on another face."], "run_times": ["a search for a fragment's poses with the learned potential PET-MAD (121 atoms): 1,353 s on 16 vCPUs (AMD EPYC).", "a search for a step's saddles with the learned potential PET-MAD (121 atoms): 1,899 s on 16 vCPUs (AMD EPYC).", "rev-vdW-DF2 search for a saddle and its ends in our DFT code, with the learned potential PET-MAD choosing the steps, 2 runs (121 atoms): 660 to 838 s each on 16 vCPUs (AMD EPYC).", "rev-vdW-DF2 relaxation of a slab in our DFT code (108 atoms): 32 s on 16 vCPUs (AMD EPYC).", "rev-vdW-DF2 single point on a slab in our DFT code, with a search for lower electronic states, 3 runs (108 to 121 atoms): 19 to 502 s each on 16 vCPUs (AMD EPYC).", "r²SCAN+rVV10 single point on a slab in our DFT code, with a search for lower electronic states, 2 runs (108 to 121 atoms): 115 to 212 s each on 16 vCPUs (AMD EPYC).", "optB88-vdW single point on a slab in our DFT code, with a search for lower electronic states, 2 runs (108 to 121 atoms): 45 to 84 s each on 16 vCPUs (AMD EPYC, Intel Xeon).", "RPBE single point on a slab in our DFT code, with a search for lower electronic states, 2 runs (108 to 121 atoms): 34 to 66 s each on 16 vCPUs (AMD EPYC).", "searches for saddles and their ends with a learned potential, and not DFT (121 atoms): 12 s on one shared H100.", "rev-vdW-DF2 force constants of an adsorbate by finite differences in our DFT code, 3 runs (121 atoms): 493 to 740 s each on 16 vCPUs (AMD EPYC)."]}